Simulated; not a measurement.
{"formula": "Ho2CdS4", "space_group": "Fd-3m", "property": "lattice thermal conductivity", "of": {"temperature_K": 300}, "method": {"name": "the phonons' Boltzmann equation with three-phonon, four-phonon and isotope scattering, and wave-like tunnelling between branches, on forces from r²SCAN+rVV10", "program": "Our DFT code, phono3py 4.13 and FourPhonon 1.3, with our own scripts for the force constants", "known_error": "In our test of r²SCAN near 300 K on 44 crystals that are bonded in three dimensions, it lay typically 13% above single crystals' measured values and 50% above polycrystals', and one in ten was off by a factor of 2."}, "notes": ["The crystal is taken as perfectly ordered, and any mixing of its elements on one kind of site, as in a solid solution, would usually lower the conductivity, and greatly if their masses differ widely.", "The conductivity is a mean over directions, for the perfect lattice as it is at 0 K, whether or not that survives to this temperature.", "The force constants were fitted to the forces in 44 randomly displaced supercells, with Born charges found by perturbation theory in our DFT code with r²SCAN.", "The strongest bonds set the cubic forces' share, which says little of a loosely held atom.", "The carriers' medians are weighted by the heat that each mode carries, and that of the free path needn't be the product of the other two. These medians follow whichever modes still carry the heat, so more scattering can raise them.", "Branches are counted from the lowest at each wavevector.", "The phonons' mesh has 729 wavevectors, and a listed mode's share of the heat is that of all its equivalent wavevectors together. The modes nearest Γ also stand for the longer waves that the mesh misses, so their shares, and those of the lowest frequencies, depend on the mesh.", "Tunnelling between branches is in the conductivity, and is left out of the shares of the heat and of the medians.", "The 4f levels of Ho, which scatter phonons and hold heat in a real crystal, are left out.", "Wavevectors q are in the reciprocal axes of the conventional cell.", "Our tests of these vibrations against measurement had no crystal with a partly filled 4f shell in the core.", "The remaining notes are on the crystal's structure and ground state.", "Ho is calculated as trivalent, with its 4f electrons held in the core, so their moment and levels are left out. Its PAW file is pslibrary's, regenerated with an added f projector that was set by agreement with VASP.", "The gap in r²SCAN+rVV10 is typically 20 to 30% too narrow, by our tests."], "structure": {"origin_choice": 2, "cell": {"a": 11.147}, "sites": [["Ho", "16c", 0, 0, 0], ["Cd", "8b", 0.375, 0.375, 0.375], ["S", "32e", 0.243, 0.243, 0.243]], "relaxed_in": "r²SCAN+rVV10", "starting_structure": "a calculated one from the Materials Project"}, "values": {"conductivity_W_per_m_K": 5.9, "isotopically_pure_conductivity_W_per_m_K": 5.9, "conductivity_in_100_nm_grains_W_per_m_K": 2.6, "frequency_below_which_heat_is_carried_in_100_nm_grains_cm-1": {"50%": 46, "90%": 120}, "percent_of_heat_by_the_lowest_three_branches_in_100_nm_grains": 54, "lattice_thermal_diffusivity_mm2_per_s": 3.8, "isochoric_heat_capacity_MJ_per_m3_K": 1.55, "heat_carriers": {"median_free_path_nm": 160, "median_speed_km_per_s": 2.1, "median_lifetime_ps": 74, "percent_of_heat_capacity_that_carries_half_the_heat": 0.44}, "frequency_below_which_heat_is_carried_cm-1": {"50%": 27, "90%": 94}, "percent_of_heat_by_frequency_cm-1": {"0 to 20": 24, "20 to 40": 42, "40 to 60": 15, "60 to 80": 6, "80 to 100": 5, "100 to 120": 3, "over 120": 5}, "percent_of_heat_by_branch": {"1": 26, "2": 30, "3": 20, "4": 1, "5": 2, "6": 7, "7 to 42": 14}, "modes_that_carry_the_most_heat": [{"branch": 3, "at": "q = (1/9, 1/9, 1/9)", "equivalent_wavevectors": 8, "frequency_cm-1": 26, "speed_km_per_s": 4.5, "lifetime_ps": 130, "percent_of_heat": 11.1}, {"branch": 1, "at": "q = (1/9, 1/9, 1/9)", "equivalent_wavevectors": 8, "frequency_cm-1": 11, "speed_km_per_s": 1.9, "lifetime_ps": 410, "percent_of_heat": 5.9}, {"branch": 2, "at": "q = (1/9, 1/9, 1/9)", "equivalent_wavevectors": 8, "frequency_cm-1": 11, "speed_km_per_s": 1.9, "lifetime_ps": 410, "percent_of_heat": 5.9}, {"branch": 1, "at": "q = (2/9, 0, 0)", "equivalent_wavevectors": 6, "frequency_cm-1": 16, "speed_km_per_s": 2.2, "lifetime_ps": 370, "percent_of_heat": 5.4}, {"branch": 2, "at": "q = (2/9, 0, 0)", "equivalent_wavevectors": 6, "frequency_cm-1": 16, "speed_km_per_s": 2.2, "lifetime_ps": 370, "percent_of_heat": 5.4}, {"branch": 3, "at": "q = (2/9, 0, 0)", "equivalent_wavevectors": 6, "frequency_cm-1": 27, "speed_km_per_s": 4.1, "lifetime_ps": 91, "percent_of_heat": 4.4}, {"branch": 2, "at": "q = (2/9, 2/9, 0)", "equivalent_wavevectors": 12, "frequency_cm-1": 22, "speed_km_per_s": 2.2, "lifetime_ps": 140, "percent_of_heat": 3.3}, {"branch": 1, "at": "q = (1/3, 1/9, 1/9)", "equivalent_wavevectors": 24, "frequency_cm-1": 23, "speed_km_per_s": 2.2, "lifetime_ps": 76, "percent_of_heat": 3.2}], "heat_capacity_weighted_anharmonic_linewidth_percent_of_frequency": 1.7, "cubic_forces_at_classical_thermal_displacements_percent_of_harmonic": 20, "four_phonon_percent_of_heat_carrying_phonons_scattering": 11, "tunnelling_percent_of_conductivity": 3}, "ground_state": {"method": "r²SCAN+rVV10", "program": "our DFT code", "energy_above_hull_meV_per_atom": 4, "magnetic_order_without_4f_moments": "none"}, "notes_on_the_results": {"notes": ["The conductivity would be 12% higher without four-phonon scattering, and unchanged in the relaxation-time approximation.", "Our own correction for the longest sound waves, which phono3py's mesh samples poorly, gives 17% of the conductivity.", "The grains' walls are taken to scatter every phonon. The conductivity in grains includes 0.15 W/(m K) of tunnelling, which was calculated again with the walls' scattering added to the modes' widths.", "Tunnelling isn't calculated again for the mean values without four-phonon scattering and with one isotope of each element, but is held at 0.19 W/(m K).", "By the fitted force constants, the lowest optical mode at Γ is 45 cm⁻¹, with 85% of its kinetic energy on Ho and 15% on S; and the lowest mode of the waves that double the cell, at L, is 36 cm⁻¹, moving the atoms mostly across the wavevector, with 67% of its kinetic energy on Ho, 20% on S and 13% on Cd. Under 40 cm⁻¹ the fit can be off by tens of cm⁻¹, and can hide a weak instability. A mode can be low because its atoms are heavy, so these shares needn't show which atom is held most loosely.", "A separate calculation of its harmonic spectrum, by frozen waves, found no imaginary mode at its own wavevectors."]}, "run_times": {"this_property": ["Drawing of randomly displaced supercells: 1 s on 4 vCPUs (AMD EPYC).", "Our DFT code, r²SCAN+rVV10 single point, 48 runs: from 7 s (56 atoms, 4 k-points) to 34 s (70 atoms, 12 k-points) on 16 vCPUs (AMD EPYC), summing to 12 min.", "Our DFT code, r²SCAN DFPT permittivity and Born charges with their ground state (14 atoms, 4×4×4 k-mesh, 6×6×6 k-mesh for the field's response in a reduced basis): 2.2 min on 16 vCPUs (AMD EPYC).", "phono3py and FourPhonon, phonon Boltzmann transport with three-phonon scattering and randomly sampled four-phonon processes, after a fit of force constants to given forces (14 atoms, 729 three-phonon q-points): 96 s on 16 vCPUs (AMD EPYC).", "Together these used 4.3 vCPU-hours."]}}